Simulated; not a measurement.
{"formula": "Sc6SiTe5", "space_group": "C2/m", "property": "surface energy and work function", "of": {"face": "(0 1 0)", "termination": "Te, with Te at 0.12 Å and 2 Sc at 0.32 Å beneath it as cut"}, "method": {"name": "r²SCAN on a slab", "program": "dft", "known_error": "In our r²SCAN tests on four faces of Fe and Ni, work functions were 0.25 to 1.0 eV too low, and Fe's mean surface energy matched measurement; other magnets' are untested."}, "notes": ["The slab was started in the crystal's magnetic order, and no other was tried at the face.", "The surface stress is rough: in our test on one face of a metal, it went from 0.8 to 1.9 N/m with the mesh and the thickness.", "The cut breaks 16.6 Sc–Te (2.96 to 3.15 Å) bonds per nm², for the two new faces together.", "The slab is bare and stoichiometric. A learned potential (PET-OMat) chose its cut and starting positions, from which r²SCAN relaxed it. A reconstruction may have been missed, and no other thickness was tried.", "The values leave out spin–orbit coupling."], "caution": "The crystal's structure or ground state is in some doubt; see the notes after the results.", "structure": {"cell": {"a": 7.157, "b": 12.389, "c": 7.135, "beta": 109.5}, "sites": [["Sc", "4i", 0.2188, 0, 0.7675], ["Sc", "8j", 0.2237, 0.1489, 0.2268], ["Si", "2a", 0, 0, 0], ["Te", "2d", 0, 0.5, 0.5], ["Te", "4g", 0, 0.3349, 0], ["Te", "4h", 0, 0.1751, 0.5]], "relaxed_in": "r²SCAN", "starting_structure": "a guess, made by putting other elements into another crystal's structure, and relaxing or resizing it with learned potentials", "slab": {"atoms": 24, "thickness_A": 12.4, "surface_cell": {"a": 7.14, "b": 7.16, "gamma": 70.5}}}, "values": {"surface_energy_J_per_m2": 0.62, "work_function_eV": 3.36, "tensile_surface_stress_averaged_over_directions_N_per_m": 1.0, "outer_atoms_move_out_from_slab_middle_A": {"Te": 0.06}}, "ground_state": {"method": "r²SCAN", "program": "dft", "energy_above_hull_meV_per_atom": 4, "magnetic_order": "ferromagnetic", "kind_of_order_is_decided_in_this_method": false}, "notes_on_the_results": {"notes": ["The remaining notes are on the crystal's structure and ground state.", "The magnetic order is undecided, since the lowest states are too close to rank with confidence. DFT often gives a metal weak moments that the real one lacks, so this one's may not be real."]}, "run_times": {"this_property": ["The learned potential PET-OMat, first guess at the structure, which DFT may not use (12 atoms): 7 s on 4 vCPUs (AMD EPYC).", "The learned potential PET-OMat, screening and relaxations of candidate slabs, 3 runs (at most 96 atoms): from 34 s (1 face) to 4.8 min (17 faces) on 16 vCPUs (AMD EPYC), summing to 6.1 min.", "r²SCAN relaxation in a fixed cell, 4 runs (spin-polarised, cell with vacuum): from 92 s (24 atoms, 36 k-points, 4 steps) to 6.3 min (48 atoms, 16 k-points, 5 steps) on 16 vCPUs (AMD EPYC), summing to 14 min.", "r²SCAN single point, 10 runs: from 40 s (12 atoms, 690 k-points) to 5.1 min (48 atoms, 35 k-points, spin-polarised, cell with vacuum) on 16 vCPUs (AMD EPYC), summing to 27 min.", "Together these used 13 vCPU-hours.", "These runs were for 3 cuts of its faces together."]}}